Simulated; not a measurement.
{"material": "amorphous Ga₀.₉Zn₀.₁O₁.₄₅ on Si", "family": "amorphous insulators on silicon, germanium and other cubic channels", "design": {"channel": "Si", "host": "Ga", "guest": "Zn", "share": 0.1, "nitrogen": 0}, "what": "one periodic stack of amorphous Ga₀.₉Zn₀.₁O₁.₄₅ and Si(001), with two interfaces", "formula": "Ga50Zn6O97Si88", "method": "A stack is periodic, with two abrupt interfaces on Si(001), and has no native oxide, interlayer, hydrogen or fixed charge. The insulator has just enough extra anions to take the electrons of the faces' cut bonds. The insulator was melted and quenched between the faces by the learned potential PET-MAD, with every mass set to 25 u, under restraints that keep the channel whole, its back bonds free of anions, the anions apart and the film unpolarised. Then r²SCAN relaxed it for up to about eight steps at one k-point, with the channel's inner planes held, and lined up the two sides by the potentials at their atoms. The insulator's edges are medians over 6 cells of the glass alone, which PET-MAD quenched and r²SCAN relaxed. They are from PBE0 with 1/ε∞ of exact exchange, in one snapshot of PET-MAD's zero-point and 300 K vibrations. The channel's edges are HSE06's at r²SCAN's lattice, with the valence edge raised as spin–orbit coupling raises r²SCAN's. The code is our DFT code, but for the channel's lattice and spin–orbit shift and the glass's ε∞, which are VASP's.", "check_against_measurements": {"summary": "This method failed its check, against internal photoemission from one group on 12 channels and photoemission from seven groups on silicon. Between channels, a change in the insulator's conduction edge over the channel's valence edge was 0.68 eV off (root mean square), where 0.5 was allowed and predicting no change gives 0.70. A change of insulator was 0.69 eV off for electrons, against 0.64, and 0.87 for holes, against 0.92. Without silica, both were about twice as far off as predicting no change. Against internal photoemission, the conduction edges of insulators other than silica lay 0.5 eV too low on silicon, on average, and 0.5 eV too high on germanium. Barriers for holes were 0.7 eV too high on average, and Al₂O₃'s and HfO₂'s on silicon 0.9 to 2.3 eV too high. Nine of the alloy channels weren't compared, SiGe among them. The channel's gap, which the barrier for electrons subtracts, is unchecked, as are the density, the permittivity and the bonds.", "properties": {}}, "caveats": ["The potential feels no long-range field, and it sets where the ions near the interface end up, and so the interface's dipole. Melting eight pairs again in r²SCAN moved their mean barriers by up to 0.7 eV, and the standard errors leave that out.", "A stack has a gap if r²SCAN gives it over 0.3 eV at its one k-point. The others are averaged in, and the mean is unsound if they are the majority.", "By our own rule, a cell is partly crystallised if its cations' strongest Bragg peak is over half a perfect crystal's. Glassy ones have 0.15 to 0.4 of it, and some lie between.", "The hybrid's gaps of these glasses can miss those of real films by about 2 eV either way. Silica's is 9.9 eV against a measured 8.9 (Afanas'ev and Stesmans, 2000)."], "this_stack": {"electron_barrier_ev": null, "hole_barrier_ev": null, "r2scan_gap_at_one_k_point_ev": 0.016}, "mean_of_all_stacks": {"electron_barrier_ev": null, "hole_barrier_ev": null, "percent_with_a_gap": 20.0}, "partly_crystallised": false, "strongest_bragg_peak_of_the_cations": 0.265, "mean_atom_of_the_channel_faces": {"bonds_to_insulator_anions": 2.0, "bonds_to_insulator_cations": 0.0, "bonds_along_the_face": 0.0, "share_with_under_four_bonds": 0.0}, "largest_force_left_ev_angstrom": 0.037, "quench_ps": 15.0, "structure_from_learned_potential": {"lattice_angstrom": [[10.88, 0.0, 0.0], [0.0, 10.88, 0.0], [0.0, 0.0, 31.593]], "sites_fractional": [["Si", 0.0276, 0.0364, 0.4379], ["Si", 0.2383, 0.246, 0.4355], ["Si", 0.0279, 0.5348, 0.4283], ["Si", 0.2361, 0.7416, 0.437], ["Si", 0.5075, 0.0223, 0.4307], ["Si", 0.7276, 0.2208, 0.4344], ["Si", 0.5397, 0.5092, 0.43], ["Si", 0.7347, 0.7253, 0.4315], ["Si", 0.13, 0.3811, 0.3891], ["Si", 0.3749, 0.1372, 0.3884], ["Si", 0.1301, 0.8862, 0.393], ["Si", 0.3818, 0.6261, 0.3934], ["Si", 0.6409, 0.3724, 0.386], ["Si", 0.8798, 0.1261, 0.3911], ["Si", 0.6235, 0.8753, 0.3908], ["Si", 0.88, 0.6326, 0.3859], ["Si", 0.0009, 0.2537, 0.3464], ["Si", 0.2531, 0.0043, 0.3461], ["Si", 0.0063, 0.761, 0.3457], ["Si", 0.2567, 0.5041, 0.3463], ["Si", 0.5033, 0.2555, 0.3445], ["Si", 0.7533, 0.999, 0.3469], ["Si", 0.4999, 0.7509, 0.3464], ["Si", 0.7585, 0.5026, 0.3434], ["Si", 0.125, 0.125, 0.3013], ["Si", 0.375, 0.375, 0.3013], ["Si", 0.125, 0.625, 0.3013], ["Si", 0.375, 0.875, 0.3013], ["Si", 0.625, 0.125, 0.3013], ["Si", 0.875, 0.375, 0.3013], ["Si", 0.625, 0.625, 0.3013], ["Si", 0.875, 0.875, 0.3013], ["Si", 0.0, 0.0, 0.2583], ["Si", 0.25, 0.25, 0.2583], ["Si", 0.0, 0.5, 0.2583], ["Si", 0.25, 0.75, 0.2583], ["Si", 0.5, 0.0, 0.2583], ["Si", 0.75, 0.25, 0.2583], ["Si", 0.5, 0.5, 0.2583], ["Si", 0.75, 0.75, 0.2583], ["Si", 0.125, 0.375, 0.2152], ["Si", 0.375, 0.125, 0.2152], ["Si", 0.125, 0.875, 0.2152], ["Si", 0.375, 0.625, 0.2152], ["Si", 0.625, 0.375, 0.2152], ["Si", 0.875, 0.125, 0.2152], ["Si", 0.625, 0.875, 0.2152], ["Si", 0.875, 0.625, 0.2152], ["Si", 0.0, 0.25, 0.1722], ["Si", 0.25, 0.0, 0.1722], ["Si", 0.0, 0.75, 0.1722], ["Si", 0.25, 0.5, 0.1722], ["Si", 0.5, 0.25, 0.1722], ["Si", 0.75, 0.0, 0.1722], ["Si", 0.5, 0.75, 0.1722], ["Si", 0.75, 0.5, 0.1722], ["Si", 0.125, 0.125, 0.1291], ["Si", 0.375, 0.375, 0.1291], ["Si", 0.125, 0.625, 0.1291], ["Si", 0.375, 0.875, 0.1291], ["Si", 0.625, 0.125, 0.1291], ["Si", 0.875, 0.375, 0.1291], ["Si", 0.625, 0.625, 0.1291], ["Si", 0.875, 0.875, 0.1291], ["Si", 0.9986, 0.0025, 0.0868], ["Si", 0.2487, 0.2505, 0.0866], ["Si", 0.9946, 0.5033, 0.0844], ["Si", 0.2465, 0.7515, 0.0843], ["Si", 0.5006, 0.999, 0.084], ["Si", 0.7475, 0.2515, 0.0843], ["Si", 0.4946, 0.5055, 0.0858], ["Si", 0.7461, 0.7511, 0.0839], ["Si", 0.1181, 0.3711, 0.0439], ["Si", 0.3687, 0.1226, 0.0427], ["Si", 0.1206, 0.8799, 0.0425], ["Si", 0.3666, 0.6241, 0.0397], ["Si", 0.617, 0.3798, 0.0428], ["Si", 0.8753, 0.1237, 0.0423], ["Si", 0.6224, 0.8757, 0.0379], ["Si", 0.8668, 0.6228, 0.0388], ["Si", 0.0134, 0.2333, 0.998], ["Si", 0.2212, 0.0252, 0.9977], ["Si", 0.9822, 0.7687, 0.9997], ["Si", 0.2592, 0.4685, 0.9993], ["Si", 0.4768, 0.2668, 0.0021], ["Si", 0.7797, 0.9789, 0.997], ["Si", 0.5027, 0.7347, 0.9954], ["Si", 0.7132, 0.5183, 0.9949], ["O", 0.6328, 0.7398, 0.545], ["Ga", 0.0397, 0.4554, 0.687], ["O", 0.0551, 0.7099, 0.9606], ["Ga", 0.7643, 0.7914, 0.8691], ["Ga", 0.5852, 0.8736, 0.7901], ["Ga", 0.7802, 0.2061, 0.8469], ["O", 0.1656, 0.3577, 0.7758], ["O", 0.1326, 0.6333, 0.4456], ["O", 0.4453, 0.7654, 0.9503], ["O", 0.9133, 0.5165, 0.7917], ["O", 0.3112, 0.5131, 0.8158], ["O", 0.5765, 0.1677, 0.6055], ["O", 0.6249, 0.8966, 0.6178], ["O", 0.2054, 0.0934, 0.7824], ["O", 0.974, 0.9834, 0.4817], ["Ga", 0.3755, 0.1316, 0.7734], ["O", 0.633, 0.2113, 0.8769], ["O", 0.1592, 0.3361, 0.688], ["Ga", 0.7627, 0.4739, 0.5935], ["Zn", 0.2652, 0.5211, 0.755], ["O", 0.3863, 0.3194, 0.5725], ["Zn", 0.9779, 0.3494, 0.7876], ["O", 0.8436, 0.5511, 0.5463], ["Ga", 0.51, 0.6167, 0.5572], ["Ga", 0.3468, 0.0222, 0.9062], ["O", 0.1217, 0.8506, 0.7242], ["Ga", 0.4917, 0.2949, 0.861], ["O", 0.8933, 0.7148, 0.7397], ["Zn", 0.1931, 0.2607, 0.5305], ["O", 0.1066, 0.5952, 0.5501], ["O", 0.9871, 0.2194, 0.7459], ["O", 0.7124, 0.9541, 0.7553], ["Zn", 0.5875, 0.5873, 0.8202], ["O", 0.5554, 0.7096, 0.7763], ["O", 0.8857, 0.8241, 0.5581], ["Ga", 0.1572, 0.2243, 0.736], ["Ga", 0.4356, 0.1429, 0.5657], ["O", 0.8802, 0.4232, 0.7069], ["Ga", 0.8, 0.2958, 0.6727], ["O", 0.2785, 0.1054, 0.5374], ["O", 0.5888, 0.4051, 0.8236], ["O", 0.1307, 0.9643, 0.8705], ["O", 0.62, 0.117, 0.442], ["O", 0.6613, 0.4988, 0.7439], ["Ga", 0.2485, 0.3523, 0.8266], ["O", 0.5161, 0.0299, 0.6849], ["O", 0.2058, 0.4841, 0.9497], ["Ga", 0.3619, 0.8736, 0.6014], ["O", 0.851, 0.0766, 0.8705], ["O", 0.9702, 0.9915, 0.7967], ["O", 0.6038, 0.6225, 0.9868], ["O", 0.5299, 0.2309, 0.7456], ["O", 0.3815, 0.2481, 0.8175], ["O", 0.7397, 0.0321, 0.5409], ["O", 0.5549, 0.2271, 0.9622], ["O", 0.6791, 0.7697, 0.919], ["O", 0.395, 0.709, 0.5859], ["Zn", 0.0004, 0.3364, 0.901], ["O", 0.2682, 0.7901, 0.4865], ["O", 0.2212, 0.6669, 0.8847], ["Ga", 0.7947, 0.7038, 0.5272], ["Ga", 0.5517, 0.6328, 0.7221], ["O", 0.6921, 0.3897, 0.6422], ["Ga", 0.1489, 0.8453, 0.6669], ["O", 0.5317, 0.6283, 0.6573], ["Ga", 0.9687, 0.9685, 0.8566], ["O", 0.8514, 0.8944, 0.6518], ["O", 0.7494, 0.05, 0.9543], ["O", 0.3584, 0.3558, 0.9818], ["Ga", 0.8774, 0.5157, 0.8495], ["Ga", 0.6052, 0.0808, 0.7336], ["O", 0.4103, 0.4228, 0.8916], ["O", 0.4293, 0.9732, 0.4703], ["O", 0.3028, 0.15, 0.7171], ["Ga", 0.5357, 0.3429, 0.6131], ["Ga", 0.8118, 0.8563, 0.7162], ["Ga", 0.6287, 0.3397, 0.7723], ["Ga", 0.391, 0.1358, 0.6688], ["Zn", 0.2629, 0.659, 0.5306], ["O", 0.3825, 0.5911, 0.7162], ["O", 0.2886, 0.3084, 0.4804], ["O", 0.6341, 0.6196, 0.4457], ["O", 0.363, 0.8828, 0.869], ["O", 0.8073, 0.3035, 0.5715], ["Ga", 0.6214, 0.1146, 0.9267], ["O", 0.7812, 0.6535, 0.6191], ["O", 0.4874, 0.0047, 0.7738], ["Ga", 0.1035, 0.6027, 0.9216], ["Ga", 0.356, 0.5724, 0.8686], ["O", 0.3087, 0.8026, 0.6548], ["O", 0.0013, 0.0807, 0.5698], ["O", 0.1247, 0.1367, 0.9858], ["Ga", 0.8787, 0.0952, 0.7629], ["Ga", 0.7096, 0.2132, 0.5317], ["O", 0.9625, 0.2973, 0.9565], ["O", 0.4635, 0.9566, 0.5555], ["Ga", 0.9079, 0.9837, 0.534], ["O", 0.0582, 0.7291, 0.6336], ["O", 0.9221, 0.8066, 0.8607], ["Ga", 0.9032, 0.7741, 0.6143], ["O", 0.7393, 0.6075, 0.8583], ["Ga", 0.636, 0.0549, 0.644], ["O", 0.9176, 0.9965, 0.7168], ["Ga", 0.0627, 0.7122, 0.7538], ["Ga", 0.5149, 0.8279, 0.8984], ["Ga", 0.2511, 0.343, 0.6356], ["O", 0.3968, 0.5429, 0.5225], ["O", 0.8924, 0.3379, 0.8485], ["O", 0.5409, 0.221, 0.5247], ["O", 0.2709, 0.9721, 0.9542], ["O", 0.7235, 0.1441, 0.6879], ["Ga", 0.1067, 0.5797, 0.6077], ["O", 0.2238, 0.8961, 0.5661], ["Ga", 0.3202, 0.9441, 0.5141], ["Ga", 0.8249, 0.5533, 0.7426], ["O", 0.4112, 0.3043, 0.6542], ["Ga", 0.1248, 0.9494, 0.7761], ["O", 0.6802, 0.752, 0.7014], ["O", 0.9858, 0.5221, 0.8927], ["O", 0.7298, 0.4855, 0.9441], ["O", 0.7809, 0.2521, 0.4808], ["Ga", 0.6531, 0.7398, 0.6439], ["O", 0.0417, 0.336, 0.5421], ["O", 0.5208, 0.4102, 0.4665], ["O", 0.8027, 0.7676, 0.4749], ["O", 0.3671, 0.1907, 0.9011], ["O", 0.2535, 0.5215, 0.632], ["O", 0.1026, 0.9946, 0.6446], ["O", 0.9226, 0.2045, 0.6447], ["Ga", 0.9738, 0.2496, 0.588], ["O", 0.1568, 0.2324, 0.6042], ["O", 0.7581, 0.2102, 0.7861], ["O", 0.9613, 0.4823, 0.4696], ["O", 0.1477, 0.7899, 0.8006], ["Ga", 0.3621, 0.6358, 0.6574], ["O", 0.1097, 0.5731, 0.7249], ["O", 0.3441, 0.0538, 0.6189], ["Ga", 0.6482, 0.6034, 0.914], ["Ga", 0.4344, 0.3695, 0.5138], ["O", 0.1347, 0.1405, 0.45], ["O", 0.9982, 0.4675, 0.6295], ["Ga", 0.6268, 0.9103, 0.5574], ["O", 0.169, 0.3371, 0.8777], ["O", 0.627, 0.8624, 0.8452], ["Ga", 0.2061, 0.8213, 0.8583], ["Ga", 0.9909, 0.4861, 0.525], ["O", 0.5149, 0.992, 0.9163], ["O", 0.8815, 0.8723, 0.9852], ["Ga", 0.9455, 0.0416, 0.6612], ["Ga", 0.1729, 0.0556, 0.5906], ["O", 0.5933, 0.4788, 0.5773], ["Ga", 0.2907, 0.3324, 0.9208], ["O", 0.5075, 0.6455, 0.8761]]}, "structure_after_r2scan": {"lattice_angstrom": [[10.88, 0.0, 0.0], [0.0, 10.88, 0.0], [0.0, 0.0, 31.593]], "sites_fractional": [["Si", 0.0255, 0.0309, 0.4372], ["Si", 0.2338, 0.2415, 0.4354], ["Si", 0.0239, 0.5328, 0.4285], ["Si", 0.2336, 0.7377, 0.4359], ["Si", 0.5053, 0.0214, 0.4301], ["Si", 0.7271, 0.2182, 0.4329], ["Si", 0.5396, 0.5093, 0.4287], ["Si", 0.7339, 0.7247, 0.4306], ["Si", 0.1269, 0.3786, 0.3897], ["Si", 0.3726, 0.1368, 0.3881], ["Si", 0.129, 0.8834, 0.3923], ["Si", 0.38, 0.6241, 0.393], ["Si", 0.6401, 0.3705, 0.3853], ["Si", 0.8792, 0.1231, 0.3904], ["Si", 0.6224, 0.8745, 0.3905], ["Si", 0.8787, 0.6311, 0.3853], ["Si", 0.9999, 0.2521, 0.3463], ["Si", 0.252, 0.0034, 0.346], ["Si", 0.0054, 0.7593, 0.3454], ["Si", 0.2544, 0.502, 0.3466], ["Si", 0.502, 0.2543, 0.3444], ["Si", 0.7516, 0.9978, 0.3466], ["Si", 0.499, 0.7495, 0.3465], ["Si", 0.757, 0.5012, 0.3433], ["Si", 0.125, 0.125, 0.3013], ["Si", 0.375, 0.375, 0.3013], ["Si", 0.125, 0.625, 0.3013], ["Si", 0.375, 0.875, 0.3013], ["Si", 0.625, 0.125, 0.3013], ["Si", 0.875, 0.375, 0.3013], ["Si", 0.625, 0.625, 0.3013], ["Si", 0.875, 0.875, 0.3013], ["Si", 0.0, 0.0, 0.2583], ["Si", 0.25, 0.25, 0.2583], ["Si", 0.0, 0.5, 0.2583], ["Si", 0.25, 0.75, 0.2583], ["Si", 0.5, 0.0, 0.2583], ["Si", 0.75, 0.25, 0.2583], ["Si", 0.5, 0.5, 0.2583], ["Si", 0.75, 0.75, 0.2583], ["Si", 0.125, 0.375, 0.2152], ["Si", 0.375, 0.125, 0.2152], ["Si", 0.125, 0.875, 0.2152], ["Si", 0.375, 0.625, 0.2152], ["Si", 0.625, 0.375, 0.2152], ["Si", 0.875, 0.125, 0.2152], ["Si", 0.625, 0.875, 0.2152], ["Si", 0.875, 0.625, 0.2152], ["Si", 0.0, 0.25, 0.1722], ["Si", 0.25, 0.0, 0.1722], ["Si", 0.0, 0.75, 0.1722], ["Si", 0.25, 0.5, 0.1722], ["Si", 0.5, 0.25, 0.1722], ["Si", 0.75, 0.0, 0.1722], ["Si", 0.5, 0.75, 0.1722], ["Si", 0.75, 0.5, 0.1722], ["Si", 0.125, 0.125, 0.1291], ["Si", 0.375, 0.375, 0.1291], ["Si", 0.125, 0.625, 0.1291], ["Si", 0.375, 0.875, 0.1291], ["Si", 0.625, 0.125, 0.1291], ["Si", 0.875, 0.375, 0.1291], ["Si", 0.625, 0.625, 0.1291], ["Si", 0.875, 0.875, 0.1291], ["Si", 0.9991, 0.0016, 0.0868], ["Si", 0.2506, 0.2485, 0.0866], ["Si", 0.9955, 0.5022, 0.0849], ["Si", 0.2475, 0.7504, 0.0846], ["Si", 0.5018, 0.9968, 0.0841], ["Si", 0.7491, 0.2494, 0.0846], ["Si", 0.4967, 0.5033, 0.0861], ["Si", 0.7469, 0.7495, 0.084], ["Si", 0.1177, 0.3688, 0.0446], ["Si", 0.3692, 0.1183, 0.0425], ["Si", 0.1212, 0.878, 0.0427], ["Si", 0.3669, 0.6202, 0.0402], ["Si", 0.6188, 0.377, 0.043], ["Si", 0.874, 0.1207, 0.0419], ["Si", 0.6223, 0.8717, 0.0376], ["Si", 0.8676, 0.6206, 0.0391], ["Si", 0.0139, 0.2312, 0.9993], ["Si", 0.2198, 0.023, 0.9979], ["Si", 0.9829, 0.7665, 0.0007], ["Si", 0.2596, 0.4643, 0.0005], ["Si", 0.4778, 0.2633, 0.0031], ["Si", 0.7797, 0.9737, 0.9973], ["Si", 0.5024, 0.7287, 0.9963], ["Si", 0.7155, 0.5153, 0.9958], ["O", 0.628, 0.7346, 0.5419], ["Ga", 0.0268, 0.4488, 0.688], ["O", 0.0577, 0.7097, 0.9614], ["Ga", 0.764, 0.7891, 0.8706], ["Ga", 0.5804, 0.8684, 0.7916], ["Ga", 0.7809, 0.2058, 0.8493], ["O", 0.1623, 0.3498, 0.7785], ["O", 0.13, 0.6306, 0.4453], ["O", 0.4425, 0.7601, 0.9514], ["O", 0.9137, 0.5163, 0.7918], ["O", 0.309, 0.5033, 0.8182], ["O", 0.5595, 0.1611, 0.6039], ["O", 0.6162, 0.8891, 0.6162], ["O", 0.201, 0.0823, 0.7816], ["O", 0.9722, 0.9768, 0.4811], ["Ga", 0.3717, 0.1236, 0.7738], ["O", 0.632, 0.1995, 0.8776], ["O", 0.1445, 0.3274, 0.69], ["Ga", 0.7505, 0.4677, 0.5923], ["Zn", 0.2551, 0.5128, 0.7585], ["O", 0.3792, 0.3126, 0.567], ["Zn", 0.974, 0.3452, 0.7905], ["O", 0.8388, 0.5467, 0.5471], ["Ga", 0.5037, 0.6134, 0.5537], ["Ga", 0.3428, 0.0145, 0.906], ["O", 0.1108, 0.8432, 0.7238], ["Ga", 0.4894, 0.2836, 0.8626], ["O", 0.8838, 0.7084, 0.7387], ["Zn", 0.2004, 0.2671, 0.5359], ["O", 0.1038, 0.5878, 0.551], ["O", 0.9822, 0.2143, 0.7495], ["O", 0.7049, 0.9481, 0.7554], ["Zn", 0.5895, 0.5787, 0.8221], ["O", 0.5527, 0.7034, 0.779], ["O", 0.8785, 0.8179, 0.5581], ["Ga", 0.151, 0.2171, 0.7384], ["Ga", 0.4351, 0.1369, 0.5597], ["O", 0.8669, 0.4157, 0.7065], ["Ga", 0.787, 0.2879, 0.6714], ["O", 0.2734, 0.1004, 0.5369], ["O", 0.5849, 0.3958, 0.8251], ["O", 0.1383, 0.9589, 0.8674], ["O", 0.6184, 0.116, 0.4411], ["O", 0.654, 0.4931, 0.7465], ["Ga", 0.2469, 0.3427, 0.8292], ["O", 0.5048, 0.0223, 0.6835], ["O", 0.208, 0.4823, 0.9507], ["Ga", 0.351, 0.8655, 0.6006], ["O", 0.8778, 0.0948, 0.8732], ["O", 0.9638, 0.9805, 0.7973], ["O", 0.6027, 0.616, 0.9845], ["O", 0.5286, 0.2187, 0.7479], ["O", 0.3784, 0.2374, 0.8184], ["O", 0.7352, 0.0258, 0.5395], ["O", 0.5545, 0.2267, 0.9623], ["O", 0.6773, 0.7673, 0.92], ["O", 0.3876, 0.7097, 0.5797], ["Zn", 0.9977, 0.3331, 0.9026], ["O", 0.2661, 0.7872, 0.4851], ["O", 0.2227, 0.6606, 0.8849], ["Ga", 0.791, 0.6977, 0.526], ["Ga", 0.5455, 0.6282, 0.7248], ["O", 0.6795, 0.3801, 0.64], ["Ga", 0.1366, 0.8383, 0.6664], ["O", 0.5166, 0.6229, 0.6588], ["Ga", 0.9735, 0.9693, 0.858], ["O", 0.8416, 0.887, 0.6525], ["O", 0.7476, 0.0406, 0.9536], ["O", 0.3571, 0.35, 0.9826], ["Ga", 0.8812, 0.5178, 0.8504], ["Ga", 0.5958, 0.0689, 0.732], ["O", 0.4085, 0.4133, 0.8926], ["O", 0.4272, 0.9743, 0.4702], ["O", 0.3001, 0.153, 0.7178], ["Ga", 0.5215, 0.3367, 0.6108], ["Ga", 0.8031, 0.851, 0.7157], ["Ga", 0.6267, 0.3297, 0.7741], ["Ga", 0.3776, 0.1256, 0.6678], ["Zn", 0.2571, 0.6578, 0.5306], ["O", 0.375, 0.5847, 0.7206], ["O", 0.2847, 0.3038, 0.4801], ["O", 0.6322, 0.6201, 0.4447], ["O", 0.3653, 0.8738, 0.8688], ["O", 0.8006, 0.2978, 0.5699], ["Ga", 0.617, 0.1081, 0.9287], ["O", 0.7664, 0.6466, 0.6194], ["O", 0.4766, 0.9908, 0.7722], ["Ga", 0.1062, 0.6007, 0.9234], ["Ga", 0.3575, 0.5641, 0.8706], ["O", 0.2934, 0.7868, 0.6532], ["O", 0.9955, 0.0746, 0.5687], ["O", 0.1261, 0.1369, 0.9856], ["Ga", 0.874, 0.0888, 0.7645], ["Ga", 0.7086, 0.2071, 0.5289], ["O", 0.9607, 0.297, 0.9582], ["O", 0.4579, 0.9539, 0.5542], ["Ga", 0.9034, 0.9758, 0.533], ["O", 0.0445, 0.7217, 0.6339], ["O", 0.9221, 0.8105, 0.8649], ["Ga", 0.8891, 0.7664, 0.6145], ["O", 0.7414, 0.6069, 0.8593], ["Ga", 0.6228, 0.0482, 0.642], ["O", 0.9068, 0.9952, 0.7168], ["Ga", 0.053, 0.7039, 0.7536], ["Ga", 0.5134, 0.8223, 0.9004], ["Ga", 0.2341, 0.3372, 0.639], ["O", 0.3898, 0.5393, 0.5195], ["O", 0.8884, 0.3417, 0.8496], ["O", 0.5412, 0.2175, 0.5215], ["O", 0.2643, 0.9674, 0.9537], ["O", 0.7103, 0.136, 0.6855], ["Ga", 0.0998, 0.5751, 0.6085], ["O", 0.2154, 0.8905, 0.5643], ["Ga", 0.3146, 0.9399, 0.5128], ["Ga", 0.8178, 0.5458, 0.7436], ["O", 0.3968, 0.2941, 0.6513], ["Ga", 0.1185, 0.9389, 0.7764], ["O", 0.6664, 0.7502, 0.7014], ["O", 0.9925, 0.5207, 0.8925], ["O", 0.7386, 0.4839, 0.945], ["O", 0.7823, 0.2492, 0.4792], ["Ga", 0.6375, 0.7329, 0.6441], ["O", 0.0387, 0.3317, 0.5422], ["O", 0.525, 0.4105, 0.4658], ["O", 0.8025, 0.765, 0.4742], ["O", 0.367, 0.1831, 0.9017], ["O", 0.2456, 0.5141, 0.6337], ["O", 0.0899, 0.987, 0.644], ["O", 0.9109, 0.1979, 0.6432], ["Ga", 0.9662, 0.2426, 0.5866], ["O", 0.1502, 0.2267, 0.6045], ["O", 0.7568, 0.204, 0.7889], ["O", 0.9542, 0.4865, 0.4702], ["O", 0.1432, 0.7792, 0.8001], ["Ga", 0.3482, 0.6248, 0.6632], ["O", 0.1035, 0.565, 0.7251], ["O", 0.3271, 0.0361, 0.6207], ["Ga", 0.6491, 0.6004, 0.9168], ["Ga", 0.4305, 0.3679, 0.5102], ["O", 0.1326, 0.1345, 0.4492], ["O", 0.9933, 0.4606, 0.6301], ["Ga", 0.6203, 0.9036, 0.5558], ["O", 0.1675, 0.3257, 0.8801], ["O", 0.6291, 0.8628, 0.8461], ["Ga", 0.2091, 0.812, 0.8572], ["Ga", 0.9864, 0.4812, 0.5253], ["O", 0.5102, 0.9863, 0.9176], ["O", 0.8822, 0.8686, 0.985], ["Ga", 0.934, 0.0362, 0.6609], ["Ga", 0.1654, 0.0482, 0.5899], ["O", 0.5821, 0.4746, 0.5759], ["Ga", 0.2904, 0.3241, 0.9228], ["O", 0.5094, 0.6364, 0.8781]]}, "definitions": "The barrier for holes is the channel's valence edge less the insulator's, and that for electrons is the insulator's conduction edge less the channel's. By our own rule, the glass's valence edge passes over one filled level for every 20 anions, which in oxides usually puts it 0.2 to 0.7 eV under the highest, and with nitrogen can put it further. Its conduction edge passes over up to as many empty levels that are spread over fewer than ten atoms.", "notes_on_the_results": {"why_null": "Most of this design's stacks have no gap, so charge can cross their interfaces and pin the line-up. The mean barriers are left null, as are those of each stack with no gap."}, "run_times": ["r²SCAN and HSE06 on the channel's crystal in our DFT code (8 atoms): 26 s on 16 vCPUs (Intel Xeon).", "melt, quench and vibrations of the glass with PET-MAD, 6 runs (125 atoms): 3,439 to 6,053 s each on 4 vCPUs (AMD EPYC).", "r²SCAN relaxation of the glass in our DFT code, 6 runs (125 atoms): 181 to 2,548 s each on 16 vCPUs (AMD EPYC, Intel Xeon).", "levels of the glass in our DFT code, once with HSE06 and twice with dielectric-dependent PBE0, 6 runs (125 atoms): 420 to 865 s each on 16 vCPUs (AMD EPYC, Intel Xeon).", "melt and quench of the insulator on the channel with PET-MAD, 10 runs (241 atoms): 1,138 to 1,603 s each on 16 vCPUs (AMD EPYC).", "r²SCAN relaxation of the stack in our DFT code, 10 runs (241 atoms): 120 to 418 s each on 16 vCPUs (AMD EPYC, Intel Xeon)."]}